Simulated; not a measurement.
{"formula": "NaLaCdCl6", "space_group": "P-31c", "property": "Bader charges", "method": {"name": "r²SCAN+rVV10, with Bader's analysis of the density", "program": "our DFT code", "known_error": "In our tests on over 100 crystals, our DFT code's and VASP's mean charges of an element differed by 0.01 e in the median, and by about 0.3 e at most, in perchlorates, where our DFT code's match a calculation with all the electrons."}, "notes": ["A Bader charge is not an oxidation state: in a salt it's usually smaller, and in an alloy it also counts how the atoms share the space.", "Our own script averages the atoms' charges, and gives any maximum of the density on a bond between two like atoms of a non-metal or metalloid to those atoms.", "The remaining notes are on the crystal's structure and ground state.", "The gap of a halide in r²SCAN+rVV10 is typically 25 to 35% too narrow, by our tests."], "structure": {"cell": {"a": 6.889, "c": 12.048}, "sites": [["Na", "2b", 0, 0, 0], ["La", "2c", "1/3", "2/3", 0.25], ["Cd", "2d", "2/3", "1/3", 0.25], ["Cl", "12i", 0.0185, 0.353, 0.6253]], "relaxed_in": "r²SCAN+rVV10", "starting_structure": "a calculated one from the Alexandria database"}, "values": {"mean_charges_e": {"Na": 0.89, "La": 2.14, "Cd": 1.23, "Cl": -0.71}, "mean_basin_volumes_Å3": {"Na": 9.5, "La": 20.8, "Cd": 15.7, "Cl": 33.3}}, "ground_state": {"method": "r²SCAN+rVV10", "program": "our DFT code", "energy_above_hull_meV_per_atom": 74, "magnetic_order": "none"}, "run_times": {"this_property": ["Our DFT code, r²SCAN+rVV10 single point with Bader charges (18 atoms, 75 k-points): 49 s on 4 vCPUs (Intel Xeon)."]}}